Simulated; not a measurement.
{"formula": "Ti4VIr5", "space_group": "Pmmm", "property": "Mössbauer parameters", "of": {"nucleus": "193Ir"}, "method": {"name": "r²SCAN", "program": "dft", "known_error": "These runs use the DFT code's usual PAW data, as the ground state did."}, "notes": ["The hyperfine field rests on the calculated magnetic order, leaves out its orbital and dipolar parts, which can be as large, and isn't given as a value. It has hardly been tested at this nucleus, and may be several times off.", "Spin–orbit coupling is left out, which can move the gradients at and beside Ir. In our tests it moved some heavy elements' by next to nothing, and Bi's in Bi₂Se₃ by over half.", "The gradients are those of the magnetic state, whose order, uneven filling of the orbitals or slight distortion can give a site a gradient or an asymmetry that the structure's symmetry forbids.", "Where the asymmetry is near 1, the signs and Vzz's axis say little.", "The remaining notes are on the crystal's structure and ground state.", "r²SCAN can give a metal moments that are too large, or that the real one lacks, and can choose the wrong order."], "caution": "Some of these results are doubtful; see the notes after them.", "structure": {"cell": {"a": 2.901, "b": 5.902, "c": 17.072}, "sites": [["Ti", "4u", 0, 0.2284, 0.1975], ["Ti", "4u", 0, 0.2603, 0.3985], ["V", "2m", 0, 0.2849, 0], ["Ir", "1d", 0.5, 0, 0.5], ["Ir", "1h", 0.5, 0.5, 0.5], ["Ir", "2s", 0.5, 0, 0.0846], ["Ir", "2s", 0.5, 0, 0.3083], ["Ir", "2t", 0.5, 0.5, 0.1084], ["Ir", "2t", 0.5, 0.5, 0.2902]], "relaxed_in": "r²SCAN", "starting_structure": "a calculated one from the Alexandria database"}, "values": {"sites": {"Ir1": {"isomer_shift_mm_per_s": 1.03, "quadrupole_splitting_mm_per_s": 1.98, "Vzz_1e21_V_per_m2": 11.4, "asymmetry": 0.89, "Vzz_axis": "along c", "contact_hyperfine_field_T": null}, "Ir2": {"isomer_shift_mm_per_s": 1.61, "quadrupole_splitting_mm_per_s": -0.91, "Vzz_1e21_V_per_m2": -5.17, "asymmetry": 0.96, "Vzz_axis": "along a (towards a neighbouring Ir)", "contact_hyperfine_field_T": null}, "Ir3": {"isomer_shift_mm_per_s": 1.02, "quadrupole_splitting_mm_per_s": -2.4, "Vzz_1e21_V_per_m2": -14.7, "asymmetry": 0.61, "Vzz_axis": "along c (towards a neighbouring Ir)", "contact_hyperfine_field_T": null}, "Ir4": {"isomer_shift_mm_per_s": 1.47, "quadrupole_splitting_mm_per_s": -0.8, "Vzz_1e21_V_per_m2": -5.03, "asymmetry": 0.43, "Vzz_axis": "along a (towards a neighbouring Ir)", "contact_hyperfine_field_T": null}, "Ir5": {"isomer_shift_mm_per_s": 1.29, "quadrupole_splitting_mm_per_s": -1.17, "Vzz_1e21_V_per_m2": -7.39, "asymmetry": 0.37, "Vzz_axis": "along c", "contact_hyperfine_field_T": null}, "Ir6": {"isomer_shift_mm_per_s": 1.14, "quadrupole_splitting_mm_per_s": -0.89, "Vzz_1e21_V_per_m2": -5.46, "asymmetry": 0.61, "Vzz_axis": "along a (towards a neighbouring Ir)", "contact_hyperfine_field_T": null}}, "mean_isomer_shift_mm_per_s": 1.25}, "ground_state": {"method": "r²SCAN", "program": "dft", "energy_above_hull_meV_per_atom": 46, "magnetic_order": "ferromagnetic", "kind_of_order_is_decided_in_this_method": false}, "notes_on_the_results": {"notes": ["The parameters are for atoms at rest. Velocities are for the γ ray of 73 keV. The splitting has the sign of eQVzz, for the ground level's tabulated quadrupole moment Q of +751 mb (Stone, IAEA, INDC(NDS)-0833, 2021). A site's number counts its element's sites in the structure's order.", "At Ir1 the calculation gives a contact hyperfine field of −0.1 T, counted as positive along the crystal's net spin moment.", "At Ir2, a coarser mesh of k-points changes the quadrupole splitting by 0.04 mm/s.", "At Ir2 the calculation gives a contact hyperfine field of −1.0 T, counted as positive along the crystal's net spin moment.", "At Ir3 the calculation gives a contact hyperfine field of −5.9 T, counted as positive along the crystal's net spin moment.", "At Ir4 the calculation gives a contact hyperfine field of +8.6 T, counted as positive along the crystal's net spin moment.", "At Ir5 the calculation gives a contact hyperfine field of −21.2 T, counted as positive along the crystal's net spin moment.", "At Ir6 the calculation gives a contact hyperfine field of +0.4 T, counted as positive along the crystal's net spin moment.", "By Löwdin's projections in the DFT code, Ir1's d orbitals hold 7.98 electrons, and dxy + dx²−y² − (dxz + dyz)/2 − dz² is +0.01, with z along the axis of Vzz; Ir3's d orbitals hold 7.96 electrons, and dxy + dx²−y² − (dxz + dyz)/2 − dz² is −0.09, with z along the axis of Vzz; Ir5's d orbitals hold 7.96 electrons, and dxy + dx²−y² − (dxz + dyz)/2 − dz² is −0.05, with z along the axis of Vzz. These counts move charge from anions to cations, so they compare only between sites with like neighbours, and to about 0.03 electron. A positive imbalance makes Vzz more positive, but uneven p orbitals, which aren't counted, often outweigh it.", "The isomer shift is against Ir metal, from the density at the nucleus by a straight line that is fitted to the measured shifts of 7 sites. So few sites make the known error itself unsure, and five of them are complex ions, which we calculated in salts of our own choice.", "The remaining notes are on the crystal's structure and ground state.", "The crystal's relaxation began in space group P4/mmm with 10 atoms in the primitive cell, and didn't keep that symmetry.", "The magnetic order is undecided, since the lowest states are too close to rank with confidence."]}, "run_times": {"this_property": ["r²SCAN single point with electric field gradients (40 atoms, 216 k-points, spin-polarised): 5.0 min on 16 vCPUs (Intel Xeon).", "r²SCAN single point with electric field gradients on a coarser k-mesh as a check (40 atoms, 96 k-points, spin-polarised): 4.4 min on 16 vCPUs (Intel Xeon).", "r²SCAN single point (40 atoms, 144 k-points, spin-polarised): 7.0 min on 16 vCPUs (Intel Xeon).", "Together these used 4.4 vCPU-hours."]}}